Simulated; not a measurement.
{"formula": "LiSr4Ag3", "space_group": "Pmm2", "property": "optical response and colour of a metal", "method": {"name": "r²SCAN", "program": "dft", "known_error": "In our tests on 21 metals, its reflectance near 633 nm missed the measured one by 4 percentage points in the median, but by 19 to 28 in copper, TiN and AuAl₂, and in an earlier test by 38 in VN."}, "notes": ["The spectrum is that of independent particles, without local fields or spin–orbit coupling. The free electrons' damping isn't calculated, but taken as 0.1 eV. The transitions between bands are smeared by 0.1 eV, and their lifetimes, which would smooth peaks and dips, are left out.", "A reflectance is a flat surface's at normal incidence, and the colour is that of its mirror reflection in daylight. They and ε are means over polarisations. The film is free-standing and has that mean ε, and the sunlight is AM1.5G. The sphere is far smaller than the wavelength, and a value for a range is a mean over photon energy.", "r²SCAN puts the filled d bands of Ag too high, so any transitions from them begin too low, in a true metal by some tenths of an eV.", "The lowest plasmon is taken as the first energy at which ε₁ rises through zero with an ε₂ under 2, or under 5 if that zero is sharp. The strongest peak of energy loss can lie far higher."], "structure": {"cell": {"a": 4.545, "b": 4.758, "c": 12.17}, "sites": [["Li", "1a", 0, 0, 0], ["Sr", "1a", 0, 0, 0.3144], ["Sr", "1b", 0, 0.5, 0.5858], ["Sr", "1c", 0.5, 0, 0.7957], ["Sr", "1d", 0.5, 0.5, 0.0901], ["Ag", "1b", 0, 0.5, 0.879], ["Ag", "1c", 0.5, 0, 0.5153], ["Ag", "1d", 0.5, 0.5, 0.3815]], "relaxed_in": "r²SCAN", "starting_structure": "a calculated one from the Alexandria database"}, "values": {"unscreened_plasma_energy_of_free_electrons_eV": 3.54, "least_unscreened_plasma_energy_over_polarisations_eV": 2.87, "polarisation_of_plasmon_and_onset": "along b", "lowest_plasmon_eV": 4.3, "interband_onset_eV": null, "width_of_clear_window_above_plasmon_eV": 0.0, "reflectance_percent": {"450 nm": 61, "550 nm": 64, "633 nm": 72, "650 nm": 73}, "permittivity_at_633_nm": {"ε1": -9.2, "ε2": 6.2}, "interband_ε2": {"0.5 eV": 64, "0.75 eV": 46, "1 eV": 25, "1.25 eV": 17, "1.5 eV": 14, "2 eV": 5.7, "3 eV": 2.7, "5 eV": 2.2}, "plasmonic_quality_−ε1/ε2_at_633_nm": 1.5, "colour_CIELAB": {"L*": 85, "a*": 2, "b*": 4, "C*": 5}, "sunlight_absorbed_by_an_opaque_piece_percent": 29, "daylight_through_a_10_nm_film_percent": 53, "width_of_hyperbolic_range_eV": 0.0, "absorption_of_a_small_sphere_in_water_um2_per_um3": {"400 to 700 nm": 57, "700 to 1350 nm": 5.7}, "mean_interband_ε2_from_800_to_2500_nm": 31}, "ground_state": {"method": "r²SCAN", "program": "dft", "energy_above_hull_meV_per_atom": 9, "magnetic_order": "none"}, "notes_on_the_results": {"notes": ["The free electrons' plasma energy is 3.54 eV (3.5 along a, 4.1 along b and 2.9 along c). The plasmon is given for light polarised along b, where the crystal conducts best. With the transitions between bands, the lowest plasmon lies at 4.30 eV, where that polarisation's ε₁ rises through zero and ε₂, with the free electrons' part, is 1.2. By axis, the lowest plasmons are: 4.24 eV along a, 4.30 eV along b and 4.62 eV along c.", "Up to 8 eV, the mean ε₂ of the transitions between bands has a local peak of 2.7 at 5.6 eV. For light polarised along b, the ε₂ of the transitions between bands is already over 1 at 0.3 eV, the lowest energy that is looked at, so no onset is given. It is over 1 at the plasmon, so no clear window, in which it would stay under 1, opens there.", "At 633 nm, depending on the polarisation, it reflects 69% along a, 77% along b and 71% along c, a contrast of 8 points.", "Between 0.5 and 5 eV, a small sphere of it in water absorbs with its most prominent peak at 3.17 eV, where its cross-section for each volume is 125 μm² per μm³ and ε is −2.9 + 2.1i for the polarisation that absorbs most. The sphere's plasmon needs ε₁ near −3.5 and a small ε₂.", "From 7.41 eV to 7.80 eV, ε₁ is negative for one polarisation and positive for another, and that is the widest of several such stretches. But to count as hyperbolic it has to be larger in size than ε₂ in both, and no such range is 0.05 eV wide. Within that stretch it comes nearest at 7.54 eV, where ε is −0.14 + 1.1i along a, −0.10 + 1.3i along b and 0.14 + 1.0i along c."]}, "run_times": {"this_property": ["r²SCAN single point with independent-particle optics (8 atoms, 240 k-points, 120-point k-mesh for the optics, 143 bands, k·p interpolation between the k-points): 2.5 min on 4 vCPUs (Intel Xeon)."]}}